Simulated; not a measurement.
{"formula": "TiGeTe4", "space_group": "Cmc2_1", "property": "quasiparticle band gap", "method": {"name": "G₀W₀ from r²SCAN, without phonons or spin–orbit coupling, but for the values that name the coupling", "program": "dft", "known_error": "In our tests on nine chalcogenides, nitrides and silicides of early transition metals, G₀W₀ from r²SCAN missed the measured gap by 0.15 eV on average, and was usually too wide."}, "notes": ["For the gap with spin–orbit coupling, each band edge is moved as the coupling moves it in r²SCAN.", "The DFT code gives the quasiparticle levels, and our own scripts extrapolate them in plane waves and k-points and interpolate them onto a denser mesh of k-points.", "Coordinates of k are in the reciprocal axes of the conventional cell."], "values": {"band_gap_eV": 0.53, "gap_type": "indirect", "valence_top_at": "zone-boundary point k = (0, 1, 0)", "conduction_bottom_at": "zone-boundary point k = (0, 0, 0.5)", "least_direct_gap_eV": 0.66, "least_direct_gap_at": "zone-boundary point k = (0, 1, 0)", "numerical_error_eV": 0.07, "quasiparticle_weight_at_valence_top": 0.71, "quasiparticle_weight_at_conduction_bottom": 0.69, "gap_between_the_same_states_in_r²SCAN_eV": 0.33, "gap_between_the_same_states_with_bare_exchange_eV": 5.5, "band_gap_with_spin_orbit_eV": 0.46, "least_direct_gap_with_spin_orbit_eV": 0.56}, "structure": {"cell": {"a": 3.906, "b": 16.006, "c": 10.859}, "sites": [["Ti", "4a", 0, 0.1544, 0], ["Ge", "4a", 0, 0.2696, 0.1838], ["Te", "4a", 0, 0.1206, 0.7272], ["Te", "4a", 0, 0.2254, 0.4241], ["Te", "4a", 0, 0.3952, 0.6853], ["Te", "4a", 0, 0.4754, 0.4659]], "relaxed_in": "r²SCAN+rVV10", "starting_structure": "a calculated one, made by putting other elements into a structure from the Materials Project or the Crystallography Open Database and relaxing it with the learned potential PET-OMat"}, "ground_state": {"method": "r²SCAN+rVV10", "program": "dft", "energy_above_hull_meV_per_atom": 8, "band_gap_eV": 0.32, "band_gap_with_spin_orbit_eV": 0.23, "magnetic_order": "none"}, "notes_on_the_results": {"notes": ["G₀W₀ starts from r²SCAN without rVV10, whose gap on this structure is 0.33 eV.", "On 24 k-points, with the screening and the empty bands cut off at 100 eV, G₀W₀'s gap is an unconverged 0.52 eV. Extrapolating the mesh, from 10 and 24 points, changes that by −0.01 eV. Extrapolating the basis, by runs with harder PAW files and cutoffs of up to 260 eV on a coarser mesh, and by a remainder that is fitted to higher cutoffs in small cells, changes it by +0.02 eV. The numerical error is about ±0.07 eV, mostly from the basis.", "With the coupling, r²SCAN's least direct gap is 0.35 eV. Its bands are taken not to be inverted, since the states on the gap's two sides don't exchange their weights on the elements."]}, "run_times": {"this_property": ["G₀W₀@r²SCAN quasiparticle energies with their ground state, 4 runs (12 atoms): from 57 s (3 k-points, 861 bands, 100 eV screening cutoff) to 4.7 min (3 k-points, 1,724 bands, 165 eV screening cutoff) on 4 vCPUs (Intel Xeon), summing to 11 min.", "G₀W₀@r²SCAN quasiparticle energies with their ground state, 2 runs (12 atoms): 37 s (24 k-points, 861 bands, 100 eV screening cutoff) and 2.0 min (3 k-points, 3,321 bands, 260 eV screening cutoff) on 16 vCPUs (AMD EPYC).", "r²SCAN+rVV10 single point with band energies, 2 runs (12 atoms, 80 k-points): 24 s (bands at 2 k-points) and 53 s (bands at 10 k-points) on 4 vCPUs (Intel Xeon).", "r²SCAN single point, 2 runs (12 atoms): 20 s (48 k-points) and 29 s (120 k-points) on 4 vCPUs (AMD EPYC).", "r²SCAN single point with band energies (12 atoms, 80 k-points, bands at 100 k-points): 29 s on 16 vCPUs (AMD EPYC).", "r²SCAN single point with band energies, 2 runs (12 atoms, 80 k-points): 36 s (bands at 7 k-points) and 41 s (bands at 18 k-points) on 4 vCPUs (AMD EPYC).", "r²SCAN+SOC single point with band energies, 2 runs (12 atoms, 81 k-points): 15 s (bands at 9 k-points) and 1.7 min (with a search for the band edges over many further k-points) on 16 vCPUs.", "r²SCAN single point with band energies, 2 runs (12 atoms): 29 s (81 k-points, bands at 9 k-points) and 31 s (80 k-points, bands at 2 k-points) on 4 vCPUs (Intel Xeon).", "Together these used 2.3 vCPU-hours."]}}